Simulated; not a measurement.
{"formula": "Ca5(BO3)3F", "space_group": "Cm", "property": "band gap", "method": {"name": "HSE06, without phonons or spin–orbit coupling, but for the values that name the coupling", "program": "dft"}, "values": {"band_gap_eV": 6.04, "gap_type": "direct", "valence_top_at": "Γ", "conduction_bottom_at": "Γ", "least_direct_gap_eV": 6.04, "band_gap_with_spin_orbit_eV": 6.04}, "structure": {"cell": {"a": 8.122, "b": 16.041, "c": 3.534, "beta": 100.77}, "sites": [["Ca", "2a", 0, 0, 0], ["Ca", "4b", 0.1121, 0.3823, 0.2932], ["Ca", "4b", 0.2351, 0.1783, 0.6358], ["B", "2a", 0.3542, 0, 0.6757], ["B", "4b", 0.4194, 0.304, 0.0494], ["O", "2a", 0.1823, 0, 0.587], ["O", "4b", 0.057, 0.1453, 0.0601], ["O", "4b", 0.264, 0.3272, 0.8474], ["O", "4b", 0.4321, 0.2282, 0.2367], ["O", "4b", 0.4413, 0.0742, 0.721], ["F", "2a", 0.7952, 0, 0.3927]], "relaxed_in": "r²SCAN", "starting_structure": "a measured one from the Crystallography Open Database"}, "ground_state": {"method": "r²SCAN", "program": "dft", "energy_above_hull_meV_per_atom": 4, "band_gap_eV": 4.91, "magnetic_order": "none"}, "notes_on_the_results": {"notes": ["Spin–orbit coupling doesn't change the gap in r²SCAN on this structure, and so is taken not to change HSE06's."], "on_the_method": {"known_error": "In our tests on 19 crystals other than halides to which it gave over 6 eV, HSE06 missed the measured gap, mostly an edge of absorption, by 0.65 eV on average, and was usually too narrow."}}, "run_times": {"this_property": ["HSE06 single point with band energies (18 atoms, 24 k-points, bands at 1 k-point): 41 s on 16 vCPUs (AMD EPYC).", "r²SCAN+SOC single point with band energies (18 atoms, 48 k-points, with a search for the band edges): 3.5 min on 16 vCPUs (Intel Xeon).", "Together these used 67 vCPU-minutes.", "Of these, the runs added for a study of the band edges with spin–orbit coupling used 56 vCPU-minutes."]}}